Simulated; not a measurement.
{"formula": "BaZnSbF7", "space_group": "P2_1/c", "property": "Mössbauer parameters", "of": {"nucleus": "121Sb"}, "method": {"name": "r²SCAN", "program": "dft", "known_error": "In our tests its isomer shifts missed 16 measured ones by 0.5 mm/s on average, and its quadrupole couplings missed 83 measured ones of various elements, three of them Sb's, by 10% in the median."}, "notes": ["The parameters are for atoms at rest. Velocities are for the γ ray of 37.13 keV. The coupling is eQVzz, for the ground level's tabulated quadrupole moment Q of −543 mb (Stone, IAEA, INDC(NDS)-0833, 2021).", "The isomer shift is against InSb, from the density at the nucleus by a straight line that is fitted to the measured shifts of 16 sites. In our tests that line put InSb itself at +0.47 mm/s, and not at zero. How well it ranks similar crystals hasn't been tested.", "Spin–orbit coupling is left out, which can move the gradients at and beside Sb. In our tests it moved some heavy elements' by next to nothing, and Bi's in Bi₂Se₃ by over half.", "The remaining notes are on the crystal's structure and ground state.", "The gap of a halide in r²SCAN is typically 25 to 35% too narrow, by our tests."], "structure": {"cell": {"a": 5.326, "b": 11.176, "c": 9.879, "beta": 94.02}, "sites": [["Ba", "4e", 0.2411, 0.1583, 0.0359], ["Zn", "4e", 0.2, 0.6497, 0.7851], ["Sb", "4e", 0.2789, 0.5773, 0.1411], ["F", "4e", 0.0024, 0.6968, 0.2215], ["F", "4e", 0.1379, 0.1218, 0.6345], ["F", "4e", 0.1425, 0.5668, 0.6156], ["F", "4e", 0.3146, 0.7279, 0.9545], ["F", "4e", 0.3568, 0.0077, 0.3647], ["F", "4e", 0.3445, 0.5307, 0.3369], ["F", "4e", 0.4834, 0.7265, 0.2096]], "relaxed_in": "r²SCAN", "starting_structure": "a calculated one from the Alexandria database"}, "values": {"sites": {"Sb": {"isomer_shift_mm_per_s": -8.94, "quadrupole_coupling_mm_per_s": 9.89, "Vzz_1e21_V_per_m2": -22.6, "asymmetry": 0.24, "Vzz_axis": "at 33° to its shortest bond (to F)"}}}, "ground_state": {"method": "r²SCAN", "program": "dft", "energy_above_hull_meV_per_atom": 54, "magnetic_order": "none"}, "notes_on_the_results": {"notes": ["By Löwdin's projections, Sb's valence shell holds 1.81 s and 1.45 p electrons, of which the p orbital along the axis of Vzz holds 0.59 electrons, and the two across it 0.43 each on average. These counts move charge from anions to cations, so they compare only between sites with like neighbours, and to about 0.03 electron. In our tests an imbalance of under 0.2 electron followed the gradient poorly. In a few test crystals an s electron was worth about −19 mm/s of shift, and a p electron +1."]}, "run_times": {"this_property": ["r²SCAN single point with electric field gradients (40 atoms, 72 k-points): 19 s on 16 vCPUs (AMD EPYC).", "r²SCAN single point (40 atoms, 72 k-points): 25 s on 16 vCPUs (AMD EPYC).", "Together these used 12 vCPU-minutes."]}}